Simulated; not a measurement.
{"fragment": "MoCl5", "formula": "MoCl5", "covered_by": "Al*, 6 in the cell, or 5.4 a nm²", "face": "Mo(321)", "about": "Part of a network of reactions for the thermal atomic layer deposition of Mo on itself. The slab was cut from the crystal at rev-vdW-DF2's lattice (a = 3.149 Å), and is 8.2 Å thick, with its lowest 45% of atoms held. It has narrow (110) terraces, between close-packed steps. In rev-vdW-DF2's tests of this slab with Cl, CO and an adatom, a finer k-mesh than the energies' moved an energy of adsorption by up to 0.02 eV (0.9%), a wider cell (where the site was the same) by 0.010 eV (0.5%), and more held layers by 0.007 eV (0.4%), where the percentages are of those energies' mean size.", "method": "Plane-wave PAW DFT in our DFT code. rev-vdW-DF2 made the structures and vibrations, from starts that learned potentials proposed, and r²SCAN+rVV10, optB88-vdW and RPBE are single points on those structures. optB88-vdW is close kin to rev-vdW-DF2, so their agreement shows little. RPBE has no dispersion, so it binds large fragments too weakly, to the slab and to each other. A star marks what is adsorbed. Energies are electronic, with no zero-point energy unless they say so. PET-MAD ran with D3 dispersion. The slab is Mo66, with its lowest 30 atoms held, in a cell of 1.11 nm² by 25 Å, with a dipole correction. Its k-mesh is 2×2 shifted for structures and 3×3 for energies, which are extrapolated from a Gaussian smearing of 0.2 eV. Each energy had a search for lower electronic states. rev-vdW-DF2's also tested for a magnet, and the other methods have spin only where it found one. In a bond or a structure the slab's atoms are marked (s) and the layer's (l), and z is from the slab's highest atom under the layer alone. Atoms count as bonded within 1.22 times the sum of their covalent radii plus 0.1 Å, and hollows of different stacking aren't told apart. Wavenumbers are with the slab held still, so by the reduced mass the stretch of a bond to one of its atoms is too low, by up to about half where that atom is much the lighter. The layer is held still too, so the stretch of a heavy atom's bond to one of its light atoms can be several times too low. The layer serves as the surface. Its atoms stay near their places in the lowest arrangement found in which all touch the slab, and none of the slab's moves by over about 1.8 Å. Each energy is taken against that layer alone. Whatever the equation names is added to the whole layer. Whether such a layer would form, or last at a process's temperature, isn't tested here.", "the_layer_alone_in_rev-vdW-DF2": {"copies_by_their_bonds": {"Al to 6 Mo": 6}, "contacts_of_bonding_length_between_copies": {"Al–Al": 6}}, "known_errors": ["Against 9 binding energies of H, O and small molecules on Ru, Rh and Ir, derived from measurements, the mean absolute error was 0.33 eV (29% of the mean size) in rev-vdW-DF2, 0.49 (43%) in r²SCAN+rVV10, 0.33 (29%) in optB88-vdW and 0.29 (25%) in RPBE. In rev-vdW-DF2, all of them were too strong. RPBE's error is mostly that of NH₃ and two alkanes, which it binds too weakly or not at all. In rev-vdW-DF2, 7 differences between them of over 0.2 eV (0.61 on average) were 25% off, and 100% had the right sign. So rev-vdW-DF2 missed our pass mark (0.2 eV and 25%, with differences under 50% off and 85% right in sign). Trends between faces are barely tested. No measured case had a halogen, a precursor or a large ligand, or was on Mo or a compound.", "In all 26 whole reactions that were checked against tabulated enthalpies (of metal halides, carbonyls and RuO₄), all four methods put the way from the gaseous precursor to the film too far uphill, by a mean 1.6 to 1.9 eV a molecule (47% to 57% of the mean size). Their spread doesn't show this error, and how it's shared among the steps is unknown.", "That check is of clean faces. Among spectators only two values were checked, water's binding among O on Ru and CO's barrier to burning among O on Rh (with 0.44 of a layer, against the measured 0.5), and the mean absolute error was 0.18 eV (20% of the mean size) in rev-vdW-DF2, 0.33 (37%) in r²SCAN+rVV10, 0.18 (21%) in optB88-vdW and 0.27 (30%) in RPBE. These are too few for a pass.", "A lower arrangement may exist. A fragment that is no step's reactant has seldom had such a start.", "Of 161 random states and tops on covered faces, a search twice as long from another seed found one lower by over 0.1 eV for 29 (18%), by 1.12 eV at most, and only a higher one for 25. It found one for 1 of the 2 that had none.", "In 14 random cases with no spin in the narrower cells, VASP's r²SCAN+rVV10 gave the saddles' heights over their two ends within 0.008 eV of this program's on average (1.0% of their mean size), and 0.04 eV at worst."], "search": "The learned potential PET-MAD relaxed 112 starts, and then 96 changes to the lowest. The starts brought the free molecule down onto the layer, and as that could bond its centre to the surface, 72 more were docked. Another learned potential relaxed the lowest again, with more starts. DFT relaxed 5 of the proposed structures.", "reaction": "MoCl5(g) → MoCl5*", "its_energy_eV": {"covered": {"rev-vdW-DF2": -4.94, "r²SCAN+rVV10": -5.14, "optB88-vdW": -4.89, "RPBE": -2.96, "range": "2.18 eV, 49% of their mean size (0.25 eV without RPBE)", "signs": "agree"}, "clean": {"rev-vdW-DF2": -7.03, "r²SCAN+rVV10": -7.63, "optB88-vdW": -6.9, "RPBE": -4.84}}, "rise_from_the_clean_face_eV": {"rev-vdW-DF2": 2.09, "r²SCAN+rVV10": 2.49, "optB88-vdW": 2.01, "RPBE": 1.88, "range": "0.61 eV, 29% of their mean size (0.48 eV without RPBE)", "signs": "agree"}, "in_rev-vdW-DF2": {"bonded": "Mo to 1 Al and 4 Mo; Cl to 1 Mo; Cl to 1 Al; Cl to 2 Mo; Cl to 2 Al", "bonded_on_the_clean_face": "Mo to 4 Mo; Cl to 2 Mo (×4)", "bonds_to_the_slab_Å": {"Mo1–Mo(s)": [2.74, 2.94, 3.23, 3.24], "Mo1–Al(l)": [2.78], "Cl3–Mo(s)": [2.38], "Cl4–Al(l)": [2.25], "Cl5–Mo(s)": [2.49, 2.56], "Cl6–Al(l)": [2.43, 2.46]}, "own_bonds_Å": {"Mo1–Cl2": 2.4, "Mo1–Cl3": 2.51, "Mo1–Cl4": 2.65, "Mo1–Cl5": 2.54, "Mo1–Cl6": 2.72}, "bader_charge_e": -2.33, "bader_charges_e": {"Mo1": 0.8, "Cl2": -0.51, "Cl3": -0.53, "Cl4": -0.74, "Cl5": -0.56, "Cl6": -0.79}, "work_function_eV": {"the_layer_alone": 4.58, "with_it": 5.43}, "structure_Å": "Mo1 0.00 0.00 1.99; Cl2 0.37 0.17 4.35; Cl3 -0.71 2.36 2.47; Cl4 -2.45 -0.31 2.95; Cl5 2.51 -0.33 2.16; Cl6 0.11 -2.60 2.77; Mo(s) -1.17 0.34 -0.69; Mo(s) 0.82 -1.51 -0.76; Mo(s) 1.80 0.94 0.14; Mo(s) -0.17 2.67 0.17; Al(l) -1.36 -2.15 0.85; Al(l) -3.41 -0.19 0.93; Mo(s) 3.84 -0.96 0.06; Al(l) 0.73 -4.04 0.92"}, "doubts": ["Some of these results are doubtful; see the notes after them."], "notes_on_the_results": {"doubts": ["On PET-MAD 81 of 112 starts of MoCl5* broke up, so it may split as it lands. Its state is only the lowest that stayed whole.", "In rev-vdW-DF2 2 of 6 starts of MoCl5* on the clean face didn't stay as they were. The lowest of those became MoCl* + 4 Cl*, 2.03 eV below the given state, which may be short-lived.", "On PET-MAD 99 of 112 starts of MoCl5* on the clean face broke up, so it may split as it lands. Its state is only the lowest that stayed whole."]}, "run_times": ["a search for a fragment's layers with the learned potential PET-MAD (90 atoms): 1,869 s on 16 vCPUs (AMD EPYC).", "anneals by molecular dynamics, and relaxations with a learned potential, and not DFT (72 atoms): 137 s on one shared H100.", "relaxations with a learned potential, and not DFT, 2 runs (72 to 78 atoms): 1 to 28 s each on one shared H100.", "rev-vdW-DF2 relaxation of a slab in our DFT code, 8 runs (72 to 78 atoms): 65 to 472 s each on 16 vCPUs (AMD EPYC, Intel Xeon).", "rev-vdW-DF2 single point on a slab in our DFT code, with a search for lower electronic states, 4 runs (72 to 78 atoms): 49 to 1,481 s each on 16 vCPUs (AMD EPYC, Intel Xeon).", "a search for a fragment's poses with the learned potential PET-MAD (78 atoms): 762 s on 16 vCPUs (Intel Xeon).", "r²SCAN+rVV10 single point on a slab in our DFT code, with a search for lower electronic states, 2 runs (72 to 78 atoms): 114 to 234 s each on 16 vCPUs (AMD EPYC).", "optB88-vdW single point on a slab in our DFT code, with a search for lower electronic states, 2 runs (72 to 78 atoms): 66 to 76 s each on 16 vCPUs (AMD EPYC).", "RPBE single point on a slab in our DFT code, with a search for lower electronic states, 2 runs (72 to 78 atoms): 54 to 57 s each on 16 vCPUs (AMD EPYC, Intel Xeon).", "rev-vdW-DF2 force constants of an adsorbate by finite differences in our DFT code (78 atoms): 1,750 s on 16 vCPUs (Intel Xeon)."]}